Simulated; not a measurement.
{"formula": "Cs2TeCl", "space_group": "Cmcm", "property": "relaxed structure and formation energy", "method": {"name": "r²SCAN+rVV10", "program": "dft"}, "notes": ["A learned potential took the relaxation's first steps, and DFT finished it. No distortion of lower symmetry was looked for, except any that an order of spins or orbitals brings, so the crystal may be unstable against one.", "The values with spin–orbit coupling rest on a further run, with no atom moved. All the others leave it out.", "The hull is built from a list of measured and predicted phases of these elements, in the same method. Most of those were relaxed by a learned potential and then loosely by DFT, which in a few left the potential's cell as it was.", "A label such as Cs1 counts that element's sites, in the structure's order.", "The formation energy is relative to bcc Cs, trigonal Te and Cl₂ molecules.", "Our list of phases has no other structure of this formula, so none was compared."], "caution": "Some of these results are doubtful; see the notes after them.", "values": {"formation_energy_eV_per_atom": -1.576, "energy_above_hull_meV_per_atom": 146, "cohesive_energy_eV_per_atom": 2.92, "band_gap_eV": 0.0, "states_at_fermi_level_per_eV_per_atom": 0.12, "unenhanced_sommerfeld_coefficient_mJ_per_K2_per_mol_of_atoms": 0.28, "density_g_per_cm3": 3.7, "volume_Å3_per_atom": 48.18, "magnetic_order": "none", "formation_energy_with_spin_orbit_eV_per_atom": -1.575, "band_gap_with_spin_orbit_eV": 0.0, "states_at_fermi_level_with_spin_orbit_per_eV_per_atom": 0.12, "dimensions_of_bonding": 3, "is_polar": false, "nearest_neighbours_Å": {"Te–Te": 3.03, "Cs–Cl": 3.34}, "neighbours": {"Cs1": "1 Cl at 3.35 Å and 6 Te (2 at 3.59 and 4 at 3.99 Å)", "Cs2": "5 Cl (1 at 3.34 and 4 at 3.80 Å) and 1 Te at 4.32 Å [CsCl₅Te octahedron, uneven bonds, angles 85 to 95°]", "Te": "2 Te at 3.03 Å (133° apart) and 7 Cs (2 at 3.59, 4 at 3.99 and 1 at 4.32 Å)", "Cl": "6 Cs (1 at 3.34, 1 at 3.35 and 4 at 3.80 Å, the nearest two 180° apart)"}, "lowest_mixture_of_other_formulas": [{"formula": "CsCl", "space_group": "Pm-3m", "share_of_atoms": 0.5, "formation_energy_eV_per_atom": -2.341, "structure_is_from": "the Materials Project"}, {"formula": "Cs2Te2", "space_group": "Pbam", "share_of_atoms": 0.5, "formation_energy_eV_per_atom": -1.103, "structure_is_from": "the Materials Project"}], "energy_above_that_mixture_meV_per_atom": 146}, "structure": {"cell": {"a": 5.149, "b": 27.01, "c": 5.542}, "sites": [["Cs", "4c", 0, 0.0699, 0.25], ["Cs", "4c", 0, 0.3176, 0.25], ["Te", "4c", 0, 0.4775, 0.25], ["Cl", "4c", 0, 0.1939, 0.25]], "relaxed_in": "r²SCAN+rVV10", "before_relaxation": {"source": "a calculated one from the Alexandria database", "space_group": "Cmcm", "cell": {"a": 5.425, "b": 27.231, "c": 5.657}, "sites": [["Cs", "4c", 0, 0.0675, 0.25], ["Cs", "4c", 0, 0.3163, 0.25], ["Te", "4c", 0, 0.4789, 0.25], ["Cl", "4c", 0, 0.1926, 0.25]]}}, "notes_on_the_results": {"notes": ["The states at the Fermi level are averaged over about 0.1 eV. Its bands overlap so little that this average may be what gives it most of them, so they and the Sommerfeld coefficient are only rough.", "No moments survive from a start with parallel spins. The first, coarse run had moments, which died in the relaxation.", "It has no gap, as the valence and conduction bands overlap, by at least 0.09 eV.", "With spin–orbit coupling it has no gap, as the valence and conduction bands overlap by at least 0.09 eV. Without it there is none, as they overlap by at least 0.09 eV. The two overlaps come from different k-points, so a change in them needn't all be the coupling's.", "Its bands, in r²SCAN+rVV10, touch or overlap only slightly, and that functional can close a real gap."], "on_the_method": {"known_error": "On compounds with a large volume per atom in our tests, it missed measured formation enthalpies by 0.06 eV per atom and volumes by 1.7% on average. Its competing phases and elements may have used any of our builds. Put on one zero, their energies agreed within 0.13 meV per atom in nine of ten, but about one magnetic run in fifty ended in another state."}}, "run_times": {"relaxation_and_ground_state": ["The learned potential PET-MAD, first guess at the structure, which DFT may not use (8 atoms): 12 s on 4 vCPUs (AMD EPYC).", "r²SCAN+rVV10 single point, 3 runs (8 atoms): from 8 s (100 k-points, light settings) to 13 s (100 k-points, spin-polarised, light settings) on 4 vCPUs (AMD EPYC), summing to 30 s.", "r²SCAN+rVV10 relaxation, 3 runs (8 atoms): from 11 s (100 k-points, spin-polarised, 7 steps) to 12 s (240 k-points, 5 steps) on 16 vCPUs (AMD EPYC), summing to 35 s.", "r²SCAN+rVV10 single point with band energies, 2 runs (8 atoms, 189 k-points): 5 s (bands at 29 k-points) and 6 s (bands at 123 k-points) on 16 vCPUs (AMD EPYC).", "r²SCAN+rVV10 single point with density of states (8 atoms, 72 k-points, 576-point k-mesh for the density of states): 7 s on 16 vCPUs (AMD EPYC).", "r²SCAN+rVV10+SOC single point with density of states (8 atoms, 72 k-points, 576-point k-mesh for the density of states): 18 s on 16 vCPUs (AMD EPYC).", "r²SCAN+rVV10+SOC single point with band energies (8 atoms, 72 k-points, bands at 10 k-points): 7 s on 16 vCPUs (AMD EPYC).", "Together these used 24 vCPU-minutes."]}}